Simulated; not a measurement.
{"formula": "Ag2ZnSnS4", "space_group": "I-4", "property": "phonon spectrum", "method": {"name": "harmonic phonons by finite displacements in r²SCAN", "program": "The DFT code for the forces and phonopy 4.13 for the interpolation, with our own scripts for the force constants and sums", "known_error": "In our tests of r²SCAN on insulators without moments, the highest optical frequency at Γ, without any longitudinal shift, was typically 1.3% from the measured one (91 crystals) and the entropy at 298 K 1.2% (62), with nine in ten within about 6 and 4%, but one soft polar mode was 30% too low."}, "notes": ["The force constants are from frozen waves at 4 distinct wavevectors, on a superlattice that is at least 11 Å across.", "The LO–TO splitting is from Born charges and ε∞ found by perturbation theory with r²SCAN.", "The optical frequencies at Γ are without the shift of the longitudinal modes.", "The sums over the modes are given whether or not the crystal survives to each temperature, and leave out anharmonicity and thermal expansion.", "An instability between the calculated wavevectors could be missed, as could a weak one to a uniform strain.", "The Debye temperature is that of a Debye spectrum with the same mean frequency, and can lie far from the usual one, which rests on the sound waves.", "The dispersion's lines are in the reciprocal axes of the conventional cell, and run from Γ up to the wave that doubles the primitive cell. A point with * is interpolated, which is least sure for the lowest branches, and can make a real mode imaginary. At ζ = 0 the longitudinal modes have their shift for that direction.", "Wavevectors q are in the reciprocal axes of the conventional cell.", "The values leave out spin–orbit coupling.", "The remaining notes are on the crystal's structure and ground state.", "r²SCAN puts Cu's and Ag's filled d levels too high, so such a compound's gap is typically 0.6 to 1.1 eV too narrow, and can close."], "structure": {"cell": {"a": 5.818, "c": 10.861}, "sites": [["Ag", "2a", 0, 0, 0], ["Ag", "2c", 0, 0.5, 0.25], ["Zn", "2b", 0, 0, 0.5], ["Sn", "2d", 0, 0.5, 0.75], ["S", "8g", 0.2238, 0.2448, 0.6213]], "relaxed_in": "r²SCAN", "starting_structure": "a calculated one from the Alexandria database"}, "values": {"has_imaginary_modes": false, "highest_frequency_cm-1": 363, "optical_frequencies_at_gamma_cm-1": [32, 32, 53, 57, 83, 83, 133, 133, 154, 195, 212, 212, 235, 270, 272, 272, 293, 334, 339, 340, 340], "highest_longitudinal_frequency_at_gamma_cm-1": 362, "frequencies_at_zone_boundary_cm-1": {"q = (1/2, 0, 1/2)": [32, 37, 44, 50, 58, 64, 73, 80, 103, 123, 133, 141, 193, 212, 222, 226, 265, 280, 288, 292, 332, 338, 346, 355], "q = (0, 0, 1)": [32, 32, 45, 50, 50, 50, 70, 70, 107, 121, 140, 140, 210, 210, 217, 223, 281, 281, 284, 284, 333, 337, 337, 363], "q = (1/2, 1/2, 0)": [35, 36, 41, 42, 45, 47, 74, 75, 110, 121, 142, 144, 204, 205, 217, 224, 263, 278, 281, 296, 333, 337, 346, 347]}, "dispersion_cm-1": {"(ζ, 0, 0)": {"ζ = 0": [0, 0, 0, 32, 32, 53, 57, 83, 84, 133, 134, 154, 195, 212, 219, 235, 270, 272, 291, 293, 334, 339, 340, 356], "ζ = 1/4*": [24, 29, 35, 39, 51, 59, 61, 81, 82, 129, 133, 151, 195, 215, 219, 231, 267, 274, 291, 293, 333, 339, 343, 355], "ζ = 1/2*": [35, 40, 42, 47, 60, 66, 68, 82, 99, 122, 132, 144, 192, 215, 221, 226, 266, 277, 288, 294, 332, 338, 347, 354], "ζ = 3/4*": [35, 40, 45, 47, 53, 57, 70, 77, 110, 121, 136, 140, 197, 213, 218, 227, 271, 280, 284, 291, 332, 337, 342, 359], "ζ = 1": [32, 32, 45, 50, 50, 50, 70, 70, 107, 121, 140, 140, 210, 210, 217, 223, 281, 281, 284, 284, 333, 337, 337, 363]}, "(ζ, ζ, 0)": {"ζ = 0": [0, 0, 0, 32, 32, 53, 57, 83, 84, 133, 134, 154, 195, 212, 219, 235, 270, 272, 291, 293, 334, 339, 340, 356], "ζ = 1/8*": [19, 21, 34, 36, 40, 55, 59, 82, 83, 131, 133, 152, 195, 212, 220, 233, 268, 272, 292, 293, 334, 339, 341, 356], "ζ = 1/4*": [31, 32, 38, 40, 58, 61, 70, 80, 84, 126, 134, 149, 197, 212, 222, 227, 265, 272, 291, 294, 333, 338, 342, 355], "ζ = 3/8*": [36, 37, 37, 40, 53, 55, 73, 76, 102, 123, 138, 147, 199, 209, 220, 224, 263, 274, 286, 295, 333, 337, 344, 351], "ζ = 1/2": [35, 36, 41, 42, 45, 47, 74, 75, 110, 121, 142, 144, 204, 205, 217, 224, 263, 278, 281, 296, 333, 337, 346, 347]}, "(0, 0, ζ)": {"ζ = 0": [0, 0, 0, 32, 32, 53, 57, 83, 83, 133, 133, 155, 212, 212, 217, 235, 270, 272, 272, 296, 334, 340, 340, 362], "ζ = 1/4*": [13, 13, 30, 34, 34, 53, 58, 82, 82, 134, 134, 152, 212, 212, 217, 233, 271, 273, 273, 295, 334, 339, 339, 363], "ζ = 1/2*": [24, 24, 38, 38, 45, 52, 70, 78, 78, 137, 137, 144, 211, 211, 216, 230, 274, 276, 276, 292, 334, 338, 338, 363], "ζ = 3/4*": [31, 31, 45, 45, 45, 50, 73, 73, 92, 132, 139, 139, 210, 210, 216, 225, 278, 279, 279, 289, 333, 338, 338, 363], "ζ = 1": [32, 32, 45, 50, 50, 50, 70, 70, 107, 121, 140, 140, 210, 210, 217, 223, 281, 281, 284, 284, 333, 337, 337, 363]}}, "density_of_states": {"bin_width_cm-1": 20, "percent_of_modes": [0, 10, 13, 8, 3, 2, 8, 4, 0, 3, 7, 7, 0, 8, 9, 0, 8, 8, 0]}, "mean_frequency_cm-1": 178, "mean_frequency_by_element_cm-1": {"Ag": 67, "Zn": 142, "Sn": 143, "S": 250}, "debye_temperature_of_the_mean_frequency_K": 341, "widest_gap_cm-1": 37, "branch_groups": [{"branches": 9, "range_cm-1": [0, 113], "kinetic_energy_percent": {"Ag": 56, "Sn": 19, "S": 13, "Zn": 12}}, {"branches": 3, "range_cm-1": [121, 155], "kinetic_energy_percent": {"Zn": 42, "Sn": 22, "Ag": 19, "S": 17}}, {"branches": 4, "range_cm-1": [192, 235], "kinetic_energy_percent": {"S": 89}}, {"branches": 4, "range_cm-1": [262, 296], "kinetic_energy_percent": {"S": 83, "Zn": 14}}, {"branches": 4, "range_cm-1": [331, 363], "kinetic_energy_percent": {"S": 86, "Sn": 13}}], "zero_point_energy_meV_per_atom": 33.0, "vibrational_free_energy_meV_per_atom": {"50 K": 32, "100 K": 26, "200 K": 3, "298 K": -30, "600 K": -173, "1000 K": -422}, "vibrational_entropy_J_per_K_mol_atoms": {"50 K": 6.9, "100 K": 15.1, "200 K": 27.8, "298 K": 36.6, "600 K": 53.3, "1000 K": 65.9}, "isochoric_heat_capacity_J_per_K_mol_atoms": {"50 K": 8.9, "100 K": 15.1, "200 K": 21.1, "298 K": 23.0, "600 K": 24.4, "1000 K": 24.8}, "isochoric_specific_heat_at_298_K_J_per_g_K": 0.349, "mean_on_site_force_constant_N_per_m": {"Ag": 44, "Zn": 102, "Sn": 219, "S": 132}, "rms_displacement_along_one_axis_at_298_K_Å": {"Ag": 0.178, "Zn": 0.127, "Sn": 0.107, "S": 0.123}, "rms_displacement_along_one_axis_at_0_K_Å": {"Ag": 0.056, "Zn": 0.051, "Sn": 0.04, "S": 0.054}, "rms_displacement_by_axis_at_298_K_Å": {"Ag": {"c": 0.186, "perpendicular to c": 0.174}, "Zn": {"c": 0.126, "perpendicular to c": 0.127}, "Sn": {"c": 0.107, "perpendicular to c": 0.107}, "S": {"c": 0.129, "perpendicular to c": 0.119}}}, "ground_state": {"method": "r²SCAN", "program": "dft", "energy_above_hull_meV_per_atom": 0, "magnetic_order": "none"}, "notes_on_the_results": {"notes": ["The zone's boundary is listed only where a wave doubles the cell. The softest mode there has 64% of its kinetic energy on Ag, 15% on S and 13% on Sn. Ag moves furthest."]}, "run_times": {"this_property": ["r²SCAN single point (8 atoms, 288 k-points): 26 s on 4 vCPUs (AMD EPYC).", "r²SCAN single point, 58 runs: from 11 s (8 atoms, 288 k-points) to 40 s (16 atoms, 144 k-points) on 16 vCPUs (AMD EPYC), summing to 23 min.", "r²SCAN DFPT permittivity and Born charges with their ground state (8 atoms, 128 k-points, 432-point k-mesh for the density and further k-points of its own for the field's response): 83 s on 16 vCPUs (AMD EPYC).", "phonopy, phonon spectrum and thermal properties from given force constants (8 atoms): 2 s on 4 vCPUs (AMD EPYC).", "phonopy, phonon density of states from given force constants (8 atoms): 2 s on 4 vCPUs (AMD EPYC).", "phonopy, phonon dispersion from given force constants (8 atoms): 2 s on 4 vCPUs (AMD EPYC).", "Together these used 6.5 vCPU-hours."]}}